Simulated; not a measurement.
{"fragment": "Ti(NH2)(HI)I3", "formula": "TiH3NI4", "face": "TiN(100)", "about": "Part of a network of reactions for the thermal atomic layer deposition of TiN on itself. The slab was cut from the crystal at rev-vdW-DF2's lattice (a = 4.230 Å), and is 6.4 Å thick, with its lowest 50% of atoms held and N and Ti outermost. In rev-vdW-DF2 it had the lowest surface energy of 6 endings with the film's own formula, of 6 low-index faces that aren't polar, each in its smallest cell. In rev-vdW-DF2's tests of this slab with Cl, CO and an adatom, a finer k-mesh than the energies' moved an energy of adsorption by up to 0.03 eV (1.4%), a wider cell (where the site was the same) by 0.010 eV (0.5%), and more held layers by 0.12 eV (6.2%), where the percentages are of those energies' mean size. Its low work function can bring the program's warning of density in the vacuum, but 7.5 Å more vacuum moved the energies of NH₃, NH₂ and Br by under 0.001 eV (0.1% of their binding). Vibrations are taken on a rigid slab, so by the reduced mass the stretch of a bond to one of its N, other than H's, can be a quarter or more too low.", "method": "Plane-wave PAW DFT. rev-vdW-DF2 made the structures and vibrations, from starts that learned potentials proposed, and r²SCAN+rVV10, optB88-vdW and RPBE are single points on those structures. optB88-vdW is close kin to rev-vdW-DF2, so their agreement shows little, and RPBE has no dispersion, so it binds large fragments too weakly. A star marks what is adsorbed. Each fragment is alone in its cell on a clean face, where a film that grows is crowded and rough. Energies are electronic, with no zero-point energy unless they say so. The slab is Ti48N48, with its lowest 48 atoms held, in a cell of 1.07 nm² by 25 Å, with a dipole correction. Its k-mesh is 2×2 shifted for structures and 3×3 for energies, which are extrapolated from a Gaussian smearing of 0.2 eV. Each energy had a search for lower electronic states. rev-vdW-DF2's also tested for a magnet, and the other methods have spin only where it found one. Free molecules and solids were relaxed in rev-vdW-DF2 too, in cells and meshes of their own, and each method has one cutoff for them and the slab. Atoms count as bonded within 1.22 times the sum of their covalent radii plus 0.1 Å, and hollows of different stacking aren't told apart. Wavenumbers are with the slab held still, so by the reduced mass the stretch of a bond to one of its atoms is too low, by up to about half where that atom is much the lighter.", "search": "The learned potential PET-MAD relaxed 112 starts, which were made by docking it at random sites. It then tried 96 changes to the lowest. Another learned potential relaxed 144 more starts. DFT relaxed 4 of the proposed structures.", "known_errors": ["Against 9 binding energies of H, O and small molecules on Ru, Rh and Ir, derived from measurements, the mean absolute error was 0.33 eV (29% of the mean size) in rev-vdW-DF2, 0.49 (43%) in r²SCAN+rVV10, 0.33 (29%) in optB88-vdW and 0.29 (25%) in RPBE. In rev-vdW-DF2, all of them were too strong. RPBE's error is mostly that of NH₃ and two alkanes, which it binds too weakly or not at all. In rev-vdW-DF2, 7 differences between them of over 0.2 eV (0.61 on average) were 25% off, and 100% had the right sign. So rev-vdW-DF2 missed our pass mark (0.2 eV and 25%, with differences under 50% off and 85% right in sign). Trends between faces are barely tested. No measured case had a halogen, a precursor or a large ligand, or was on Mo or a compound.", "In all 26 whole reactions that were checked against tabulated enthalpies (of metal halides, carbonyls and RuO₄), all four methods put the way from the gaseous precursor to the film too far uphill, by a mean 1.6 to 1.9 eV a molecule (47% to 57% of the mean size). Their spread doesn't show this error, and how it's shared among the steps is unknown.", "A random 75 early fragments were searched again, about three times as hard and from another seed. In rev-vdW-DF2 that found a state over 0.1 eV lower (3% of a mean formation energy) in 6 of them, by at most 0.8 eV. The larger ones among them had had about 50 to 65 starts on PET-MAD, where later ones have 112."], "first_starts_that_became_something_else_on_PET-MAD": {"Ti(NH2)I4* + H*": 46, "Ti(NH2)I3* + HI*": 40, "Ti(NH3)I4*": 10, "Ti(NH2)I3* + H* + I*": 8, "others": 4}, "formation_energy_eV": {"reaction": "Ti(solid) + 4 HI(g) + NH3(g) → Ti(NH2)(HI)I3* + 2 H2(g)", "rev-vdW-DF2": -6.94, "r²SCAN+rVV10": -7.8, "optB88-vdW": -7.4, "RPBE": -4.42, "range": "3.38 eV, 51% of their mean size (0.86 eV without RPBE)", "signs": "agree"}, "in_rev-vdW-DF2": {"bonded": "Ti to 1 N and 4 Ti; I to 1 Ti (×3); N to 1 Ti", "bonds_to_the_slab_Å": {"Ti1–N(s)": [2.12], "Ti1–Ti(s)": [3.0, 3.16, 3.2, 3.35], "I2–Ti(s)": [3.15], "I4–Ti(s)": [2.83], "I6–Ti(s)": [2.85], "N7–Ti(s)": [2.12]}, "own_bonds_Å": {"Ti1–I2": 3.03, "I2–H3": 1.66, "Ti1–I4": 2.76, "Ti1–I5": 2.86, "Ti1–I6": 2.81, "Ti1–N7": 2.04, "N7–H8": 1.03, "N7–H9": 1.03}, "bader_charge_e": -0.58, "bader_charges_e": {"Ti1": 1.58, "I2": 0.07, "H3": -0.07, "I4": -0.53, "I5": -0.59, "I6": -0.52, "N7": -1.24, "H8": 0.36, "H9": 0.36}, "work_function_eV": {"clean": 3.17, "with_it": 4.87}, "d_band_centre_of_the_bonded_atoms_when_clean_eV": 0.79, "moment_of_the_cell_μB": 0.4, "largest_move_of_a_slab_atom_Å": 0.2, "wavenumbers_cm-1": "24 32 35 38 51 58 69 75 82 101 110 113 151 155 214 224 239 383 412 505 513 643 710 1479 1946 3343 3413", "structure_Å": "Ti1 0.00 0.00 2.30; I2 -2.92 -0.27 3.02; H3 -3.36 -1.87 3.00; I4 0.28 -2.71 2.76; I5 0.42 0.10 5.13; I6 -0.84 2.64 2.77; N7 1.98 0.44 2.14; H8 2.55 -0.28 2.61; H9 2.20 1.33 2.60; Ti(s) 1.91 0.41 0.02; Ti(s) -2.33 -0.43 -0.07; Ti(s) 0.22 -2.14 -0.02; Ti(s) -0.62 2.12 -0.02; N(s) -0.21 -0.01 0.19"}, "doubts": ["Some of these results are doubtful; see the notes after them."], "notes_on_the_results": {"doubts": ["It has a pose 1.05 eV lower in rev-vdW-DF2 that counts as broken, though its Ti–I distance is only 3.66 Å, so its energy depends on where a bond is taken to end.", "In DFT 3 of its 4 starts didn't stay whole, and the lowest of those became Ti(NH2)I3* + HI*, so this minimum may be a high and short-lived one, whose energy is no guide to how strongly the face binds it."]}, "run_times": ["a search for a fragment's poses with the learned potential PET-MAD (105 atoms): 1,141 s on 16 vCPUs (Intel Xeon).", "relaxations with a learned potential, and not DFT (105 atoms): 12 s on one shared H100.", "rev-vdW-DF2 relaxation of a slab, 5 runs (96 to 105 atoms): 72 to 474 s each on 16 vCPUs (AMD EPYC, Intel Xeon).", "rev-vdW-DF2 single point on a slab, with a search for lower electronic states, 2 runs (96 atoms): 53 to 339 s each on 16 vCPUs (AMD EPYC, Intel Xeon).", "r²SCAN+rVV10 single point on a slab, with a search for lower electronic states (96 atoms): 141 s on 16 vCPUs (AMD EPYC).", "optB88-vdW single point on a slab, with a search for lower electronic states (96 atoms): 53 s on 16 vCPUs (AMD EPYC).", "RPBE single point on a slab, with a search for lower electronic states (96 atoms): 125 s on 16 vCPUs (Intel Xeon).", "rev-vdW-DF2 single point on a slab, with a search for lower electronic states (105 atoms): 305 s on 32 vCPUs (Intel Xeon).", "rev-vdW-DF2 force constants of an adsorbate by finite differences in the DFT code, 2 runs (105 atoms): 681 to 819 s each on 16 vCPUs (AMD EPYC, Intel Xeon).", "r²SCAN+rVV10 single point on a slab, with a search for lower electronic states (105 atoms): 596 s on 32 vCPUs (Intel Xeon).", "optB88-vdW single point on a slab, with a search for lower electronic states (105 atoms): 288 s on 32 vCPUs (Intel Xeon).", "RPBE single point on a slab, with a search for lower electronic states (105 atoms): 521 s on 32 vCPUs (Intel Xeon)."]}